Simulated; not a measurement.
{"material": "NiAs on F-terminated diamond(001)", "family": "contacts to diamond", "design": {"semiconductor": "diamond", "face": "(001)", "contact": "NiAs", "termination": "F"}, "name": "NiAs on F-terminated diamond(001)", "semiconductor": "diamond", "semiconductor_face": "(001)", "contact": "NiAs", "contact_structure": "NiAs type", "contact_space_group": "P6_3/mmc", "spin": "none, so any magnetic order is left out", "terminating_element": "F", "segregated_element": null, "method": "Periodic cells of alternating semiconductor and contact, each with two interfaces and its own orientation of the contact, which takes the strain. The learned potential PET-MAD chose each cell's endings and arrangement. Our DFT code then relaxed all but the semiconductor's middle in r²SCAN (PAW, 480 eV). A barrier joins r²SCAN's Fermi level to the bulk's HSE06 band edges through the electrostatic potential in that middle, with spin–orbit coupling in the valence edge. It and the interface energy are means of the cell's two interfaces. The interface energy is against the bulk semiconductor and the strained contact, whose strain energy is the learned potential's, at the chemical potentials given, which are in the middle of any range that is left free, and against the pure element for any added atoms. That with no reservoir has each cell at the potentials that favour it least, of those that the two crystals allow. A relaxation has settled once its forces are under 0.12 eV/Å and the next step promises under 0.03 eV, or once they are under 0.35 eV/Å and two steps have gained under 0.03 eV.", "check_against_measurements": {"summary": "This method failed its comparison with measurements on such contacts. Against published hole barriers of 38 contacts on bare or terminated diamond, it was 0.62 eV off (root mean square), and 0.31 eV too high on average. The difference between two contacts or terminations was 0.66 eV off, which ties with the 0.67 eV of predicting none. Compounds and interface energies are unchecked. That comparison came before terminated faces were made to keep their order, and a rerun of most of those cases was no better. The calculated gap is 5.30 eV, against a measured 5.47 (as quoted by Baumann and Nemanich, Journal of Applied Physics 83, 2072, 1998). So these values are this method's, and aren't known to be a real contact's.", "properties": {}}, "notes": ["the interface energy includes the added atoms' binding, against their own gas or crystal, so it can be negative", "arsenic's chemical potential is against its layers as r²SCAN relaxed them, which lie much further apart than in grey arsenic", "every interface is clean and at 0 K; the search lets the outer 3 to 4 Å of each crystal mix, which for a reactive metal can take up most or all of the contact, as that may be only 11 Å thick", "the search is short and can miss the lowest arrangement, and the barriers have no image lowering or band bending", "the k-mesh is shifted to leave out the zone's centre, so states at a band's very edge aren't sampled; a negative barrier means that the Fermi level lies in the band, and its size is rough", "VASP supplied the band edges' small steps from the k-mesh to the true extrema, and the spin–orbit shift", "each face has one terminating atom for each of its outer atoms, and the search favoured arrangements that keep that layer on it under the contact"], "electron_barrier_eV": 2.11, "hole_barrier_eV": 3.19, "hse06_band_gap_eV": 5.3, "interface_energy_J_per_m2": -3.37, "interface_energy_with_no_reservoir_J_per_m2": -3.37, "values_are": "means over the cells", "cells_without_a_result": 0, "barrier_standard_error_eV": 0.16, "barrier_standard_error_is": "from the 0.23 eV by which such a contact's cells usually scatter", "chemical_potentials_against_the_elements_eV": {"C": 0.0, "Ni": -0.29, "As": -0.29}, "cells": [{"contact_face": "(10-10)", "contact_strains_percent": [4.9, 0.4], "area_angstrom2": 38.0, "formula": "C132As16F12Ni16", "electron_barrier_eV": 2.07, "hole_barrier_eV": 3.22, "interface_energy_J_per_m2": -3.37, "k_mesh": [6, 4, 1], "largest_force_eV_per_angstrom": 0.207, "relaxation_settled": true, "thickest_mixed_layer_angstrom": 0.0, "contact_atoms": 32, "contact_atoms_over_3.6_angstrom_from_the_semiconductors": 32, "structure_from_the_learned_potential": {"lattice_angstrom": [[5.035, 0.0, 0.0], [0.0, 7.553, 0.0], [0.078, 1.71, 37.977]], "species": ["As", "As", "As", "As", "Ni", "Ni", "Ni", "Ni", "As", "As", "F", "F", "F", "F", "F", "F", "C", "C", "C", "C", "C", "C", "C", "C", "C", "C", "C", "C", "C", "C", "C", "C", "C", "C", "C", "C", "C", "C", "C", "C", "C", "C", "C", "C", "C", "C", "C", "C", "C", "C", "C", "C", "C", "C", "C", "C", "C", "C", "C", "C", "C", "C", "C", "C", "C", "C", "C", "C", "C", "C", "C", "C", "C", "C", "C", "C", "C", "C", "C", "C", "C", "C", "C", "C", "C", "C", "C", "C", "C", "C", "C", "C", "C", "C", "C", "C", "C", "C", "C", "C", "C", "C", "C", "C", "C", "C", "C", "C", "C", "C", "C", "C", "C", "C", "C", "C", "C", "C", "C", "C", "C", "C", "C", "C", "C", "C", "C", "C", "C", "C", "C", "C", "C", "C", "C", "C", "C", "C", "C", "C", "C", "C", "C", "C", "C", "C", "C", "C", "F", "F", "F", "F", "F", "F", "As", "As", "Ni", "Ni", "Ni", "Ni", "As", "As", "As", "As", "Ni", "Ni", "Ni", "Ni", "As", "As", "As", "As", "Ni", "Ni", "Ni", "Ni"], "cartesian_positions_angstrom": [[4.984, 3.346, -16.144], [4.984, 7.121, -16.144], [2.471, 5.228, -14.852], [2.467, 1.452, -14.852], [1.166, 3.342, -14.153], [1.166, 7.114, -14.153], [3.768, 3.336, -14.15], [3.768, 7.116, -14.151], [4.987, 1.452, -13.174], [4.986, 5.228, -13.171], [3.795, 3.78, -10.095], [1.256, 1.249, -10.09], [3.795, 6.29, -10.099], [3.801, 1.253, -10.087], [1.244, 3.772, -10.088], [1.252, 6.295, -10.096], [1.71, 3.778, -8.819], [1.713, 6.294, -8.823], [3.333, 6.293, -8.822], [3.333, 1.253, -8.818], [1.713, 1.256, -8.815], [3.33, 3.774, -8.822], [1.342, 5.037, -8.017], [1.339, 2.517, -8.016], [3.698, 7.55, -8.013], [3.695, 2.517, -8.018], [1.341, -0.002, -8.016], [3.695, 5.033, -8.016], [0.002, 5.031, -7.204], [5.033, 2.516, -7.206], [5.039, 7.553, -7.202], [2.519, 5.033, -7.036], [2.518, 2.519, -7.037], [2.52, 0.0, -7.033], [5.035, 3.773, -6.278], [0.004, 6.292, -6.282], [5.038, 1.258, -6.279], [2.517, 6.292, -6.181], [2.52, 3.776, -6.179], [2.516, 1.261, -6.18], [3.789, 3.78, -5.339], [3.792, 6.297, -5.344], [1.247, 6.296, -5.34], [1.246, 3.777, -5.34], [1.246, 1.261, -5.339], [3.791, 1.259, -5.343], [1.248, 7.555, -4.45], [1.246, 2.52, -4.45], [3.79, 5.039, -4.451], [1.244, 5.036, -4.451], [3.788, 7.554, -4.451], [3.789, 2.518, -4.453], [2.518, 0.0, -3.561], [2.518, 2.518, -3.561], [2.518, 5.036, -3.561], [0.0, 0.0, -3.561], [0.0, 2.518, -3.561], [0.0, 5.036, -3.561], [2.518, 1.259, -2.67], [2.518, 3.777, -2.67], [2.518, 6.294, -2.67], [0.0, 1.259, -2.67], [0.0, 3.777, -2.67], [5.036, 6.294, -2.67], [3.777, 6.294, -1.78], [3.777, 1.259, -1.78], [3.777, 3.777, -1.78], [1.259, 6.294, -1.78], [1.259, 1.259, -1.78], [1.259, 3.777, -1.78], [3.777, 7.553, -0.89], [3.777, 2.518, -0.89], [3.777, 5.036, -0.89], [1.259, 7.553, -0.89], [1.259, 2.518, -0.89], [1.259, 5.036, -0.89], [0.0, 5.036, 0.0], [0.0, 0.0, 0.0], [0.0, 2.518, 0.0], [2.518, 5.036, 0.0], [2.518, 0.0, 0.0], [2.518, 2.518, 0.0], [0.0, 6.294, 0.89], [0.0, 1.259, 0.89], [0.0, 3.777, 0.89], [2.518, 6.294, 0.89], [2.518, 1.259, 0.89], [2.518, 3.777, 0.89], [1.259, 3.777, 1.78], [1.259, 6.294, 1.78], [1.259, 1.259, 1.78], [3.777, 3.777, 1.78], [3.777, 6.294, 1.78], [3.777, 1.259, 1.78], [1.259, 5.036, 2.67], [1.259, 7.553, 2.67], [1.259, 2.518, 2.67], [3.777, 5.036, 2.67], [3.777, 7.553, 2.67], [3.777, 2.518, 2.67], [2.518, 2.518, 3.561], [2.518, 5.036, 3.561], [2.518, 0.0, 3.561], [5.036, 2.518, 3.561], [5.036, 5.036, 3.561], [5.036, 0.0, 3.561], [2.515, 6.294, 4.442], [2.515, 1.259, 4.443], [2.518, 3.776, 4.446], [5.037, 1.26, 4.456], [5.035, 6.294, 4.456], [-0.003, 3.777, 4.453], [3.761, 1.259, 5.335], [3.759, 6.294, 5.34], [1.274, 1.258, 5.34], [1.272, 6.296, 5.341], [3.763, 3.779, 5.344], [1.271, 3.777, 5.34], [3.759, 5.037, 6.23], [3.763, 2.517, 6.225], [3.759, 7.555, 6.23], [1.271, 2.519, 6.228], [1.27, 5.036, 6.228], [1.268, 7.552, 6.233], [5.034, 2.514, 7.064], [5.033, 5.036, 7.067], [5.03, -0.002, 7.07], [2.513, 7.552, 7.173], [2.516, 5.035, 7.168], [2.52, 2.515, 7.167], [5.03, 6.294, 7.925], [5.032, 3.773, 7.922], [5.031, 1.259, 7.922], [2.514, 6.293, 8.096], [2.516, 1.256, 8.093], [2.518, 3.775, 8.093], [1.175, 3.772, 8.905], [1.17, 6.292, 8.903], [1.173, 1.258, 8.903], [3.855, 6.293, 8.909], [3.858, 3.773, 8.91], [3.854, 1.262, 8.909], [0.804, 5.032, 9.699], [4.225, 5.031, 9.705], [0.807, 2.515, 9.707], [4.225, 2.517, 9.713], [0.803, 7.552, 9.707], [4.215, 7.555, 9.712], [1.278, 5.028, 10.968], [1.275, 7.55, 10.978], [3.762, 5.037, 10.98], [1.273, 2.522, 10.974], [3.76, 2.514, 10.98], [3.756, 7.548, 10.989], [2.542, 1.285, 14.032], [2.542, 5.061, 14.038], [1.324, 6.945, 15.012], [1.324, 3.168, 15.012], [3.758, 6.954, 15.012], [3.758, 3.176, 15.014], [5.06, 5.061, 15.713], [5.06, 1.284, 15.714], [2.543, 6.949, 17.003], [2.541, 3.171, 17.003], [3.808, 5.061, 17.906], [3.808, 1.286, 17.907], [1.276, 5.06, 17.907], [1.276, 1.283, 17.908], [5.06, 3.172, 18.874], [5.059, 6.948, 18.873], [2.544, 5.057, 19.962], [2.543, 1.281, 19.963], [3.794, 6.947, 20.932], [3.794, 3.17, 20.934], [1.292, 6.945, 20.931], [1.292, 3.168, 20.931]]}, "structure_relaxed_in_r2scan": {"lattice_angstrom": [[5.035, 0.0, 0.0], [0.0, 7.553, 0.0], [0.073, 1.719, 38.116]], "species": ["As", "As", "As", "As", "Ni", "Ni", "Ni", "Ni", "As", "As", "F", "F", "F", "F", "F", "F", "C", "C", "C", "C", "C", "C", "C", "C", "C", "C", "C", "C", "C", "C", "C", "C", "C", "C", "C", "C", "C", "C", "C", "C", "C", "C", "C", "C", "C", "C", "C", "C", "C", "C", "C", "C", "C", "C", "C", "C", "C", "C", "C", "C", "C", "C", "C", "C", "C", "C", "C", "C", "C", "C", "C", "C", "C", "C", "C", "C", "C", "C", "C", "C", "C", "C", "C", "C", "C", "C", "C", "C", "C", "C", "C", "C", "C", "C", "C", "C", "C", "C", "C", "C", "C", "C", "C", "C", "C", "C", "C", "C", "C", "C", "C", "C", "C", "C", "C", "C", "C", "C", "C", "C", "C", "C", "C", "C", "C", "C", "C", "C", "C", "C", "C", "C", "C", "C", "C", "C", "C", "C", "C", "C", "C", "C", "C", "C", "C", "C", "C", "C", "F", "F", "F", "F", "F", "F", "As", "As", "Ni", "Ni", "Ni", "Ni", "As", "As", "As", "As", "Ni", "Ni", "Ni", "Ni", "As", "As", "As", "As", "Ni", "Ni", "Ni", "Ni"], "cartesian_positions_angstrom": [[4.988, 3.341, -16.234], [4.988, 7.117, -16.233], [2.47, 5.229, -14.921], [2.471, 1.452, -14.922], [1.179, 3.34, -14.24], [1.179, 7.118, -14.238], [3.761, 3.342, -14.24], [3.761, 7.117, -14.238], [4.988, 1.454, -13.234], [4.988, 5.228, -13.229], [3.784, 3.778, -10.098], [1.254, 1.26, -10.093], [3.785, 6.294, -10.1], [3.779, 1.256, -10.092], [1.257, 3.774, -10.093], [1.26, 6.298, -10.092], [1.708, 3.775, -8.824], [1.71, 6.296, -8.823], [3.331, 6.293, -8.832], [3.328, 1.257, -8.824], [1.707, 1.258, -8.826], [3.33, 3.778, -8.83], [1.337, 5.036, -8.021], [1.335, 2.516, -8.02], [3.698, 7.55, -8.022], [3.698, 2.519, -8.023], [1.336, 0.001, -8.019], [3.7, 5.036, -8.023], [-0.0, 5.035, -7.21], [5.033, 2.518, -7.21], [5.033, 7.553, -7.21], [2.519, 5.035, -7.036], [2.518, 2.518, -7.035], [2.518, -0.0, -7.034], [5.035, 3.776, -6.283], [0.0, 6.294, -6.284], [5.036, 1.259, -6.283], [2.518, 6.294, -6.181], [2.518, 3.776, -6.181], [2.516, 1.259, -6.18], [3.789, 3.776, -5.34], [3.79, 6.294, -5.341], [1.246, 6.294, -5.341], [1.246, 3.777, -5.341], [1.246, 1.259, -5.339], [3.788, 1.258, -5.341], [1.246, 7.552, -4.451], [1.246, 2.518, -4.451], [3.79, 5.036, -4.451], [1.246, 5.036, -4.451], [3.79, 7.553, -4.451], [3.789, 2.517, -4.451], [2.518, 0.0, -3.561], [2.518, 2.518, -3.561], [2.518, 5.036, -3.561], [0.0, 0.0, -3.561], [0.0, 2.518, -3.561], [0.0, 5.036, -3.561], [2.518, 1.259, -2.67], [2.518, 3.777, -2.67], [2.518, 6.294, -2.67], [0.0, 1.259, -2.67], [0.0, 3.777, -2.67], [5.036, 6.294, -2.67], [3.777, 6.294, -1.78], [3.777, 1.259, -1.78], [3.777, 3.777, -1.78], [1.259, 6.294, -1.78], [1.259, 1.259, -1.78], [1.259, 3.777, -1.78], [3.777, 7.553, -0.89], [3.777, 2.518, -0.89], [3.777, 5.036, -0.89], [1.259, 7.553, -0.89], [1.259, 2.518, -0.89], [1.259, 5.036, -0.89], [0.0, 5.036, 0.0], [0.0, 0.0, 0.0], [0.0, 2.518, 0.0], [2.518, 5.036, 0.0], [2.518, 0.0, 0.0], [2.518, 2.518, 0.0], [0.0, 6.294, 0.89], [0.0, 1.259, 0.89], [0.0, 3.777, 0.89], [2.518, 6.294, 0.89], [2.518, 1.259, 0.89], [2.518, 3.777, 0.89], [1.259, 3.777, 1.78], [1.259, 6.294, 1.78], [1.259, 1.259, 1.78], [3.777, 3.777, 1.78], [3.777, 6.294, 1.78], [3.777, 1.259, 1.78], [1.259, 5.036, 2.67], [1.259, 7.553, 2.67], [1.259, 2.518, 2.67], [3.777, 5.036, 2.67], [3.777, 7.553, 2.67], [3.777, 2.518, 2.67], [2.518, 2.518, 3.561], [2.518, 5.036, 3.561], [2.518, 0.0, 3.561], [5.036, 2.518, 3.561], [5.036, 5.036, 3.561], [5.036, 0.0, 3.561], [2.517, 6.294, 4.445], [2.518, 1.259, 4.445], [2.518, 3.777, 4.445], [5.036, 1.259, 4.455], [5.036, 6.294, 4.455], [0.0, 3.776, 4.455], [3.763, 1.258, 5.34], [3.763, 6.295, 5.339], [1.273, 1.259, 5.34], [1.272, 6.294, 5.341], [3.763, 3.777, 5.34], [1.273, 3.777, 5.34], [3.762, 5.036, 6.229], [3.763, 2.517, 6.23], [3.762, 7.553, 6.23], [1.273, 2.518, 6.23], [1.272, 5.035, 6.231], [1.272, 7.554, 6.23], [5.036, 2.518, 7.069], [5.034, 5.035, 7.069], [5.035, -0.0, 7.069], [2.518, 7.553, 7.172], [2.518, 5.035, 7.173], [2.518, 2.517, 7.172], [5.035, 6.294, 7.924], [5.037, 3.776, 7.924], [5.037, 1.259, 7.925], [2.517, 6.294, 8.099], [2.518, 1.259, 8.1], [2.516, 3.776, 8.098], [1.182, 3.774, 8.911], [1.18, 6.295, 8.91], [1.182, 1.26, 8.912], [3.853, 6.293, 8.909], [3.853, 3.779, 8.908], [3.855, 1.258, 8.91], [0.809, 5.034, 9.712], [4.223, 5.036, 9.717], [0.814, 2.517, 9.722], [4.228, 2.519, 9.71], [0.811, 7.554, 9.717], [4.225, 7.551, 9.715], [1.259, 5.033, 10.98], [1.262, 7.553, 10.985], [3.771, 5.037, 10.985], [1.268, 2.518, 10.99], [3.778, 2.521, 10.979], [3.772, 7.549, 10.983], [2.541, 1.283, 14.052], [2.54, 5.06, 14.059], [1.314, 6.949, 15.061], [1.314, 3.171, 15.061], [3.768, 6.948, 15.061], [3.768, 3.171, 15.061], [5.059, 5.06, 15.742], [5.059, 1.284, 15.741], [2.541, 6.948, 17.054], [2.541, 3.171, 17.054], [3.808, 5.059, 17.976], [3.808, 1.282, 17.975], [1.275, 5.059, 17.976], [1.275, 1.283, 17.975], [5.059, 3.171, 18.904], [5.059, 6.948, 18.904], [2.542, 5.059, 20.028], [2.542, 1.282, 20.028], [3.793, 6.946, 20.957], [3.793, 3.17, 20.956], [1.291, 6.948, 20.955], [1.291, 3.171, 20.954]]}}, {"contact_face": "(10-10)", "contact_strains_percent": [0.4, -6.8], "area_angstrom2": 50.7, "formula": "C152As24F16Ni24", "electron_barrier_eV": 2.14, "hole_barrier_eV": 3.16, "interface_energy_J_per_m2": -3.38, "k_mesh": [6, 4, 1], "largest_force_eV_per_angstrom": 0.273, "relaxation_settled": true, "thickest_mixed_layer_angstrom": 0.0, "contact_atoms": 48, "contact_atoms_over_3.6_angstrom_from_the_semiconductors": 48, "structure_from_the_learned_potential": {"lattice_angstrom": [[5.035, 0.0, 0.0], [0.0, 10.071, 0.0], [-0.961, -5.01, 36.529]], "species": ["As", "As", "As", "As", "As", "As", "Ni", "Ni", "Ni", "Ni", "Ni", "Ni", "As", "As", "As", "F", "F", "F", "F", "F", "F", "F", "F", "C", "C", "C", "C", "C", "C", "C", "C", "C", "C", "C", "C", "C", "C", "C", "C", "C", "C", "C", "C", "C", "C", "C", "C", "C", "C", "C", "C", "C", "C", "C", "C", "C", "C", "C", "C", "C", "C", "C", "C", "C", "C", "C", "C", "C", "C", "C", "C", "C", "C", "C", "C", "C", "C", "C", "C", "C", "C", "C", "C", "C", "C", "C", "C", "C", "C", "C", "C", "C", "C", "C", "C", "C", "C", "C", "C", "C", "C", "C", "C", "C", "C", "C", "C", "C", "C", "C", "C", "C", "C", "C", "C", "C", "C", "C", "C", "C", "C", "C", "C", "C", "C", "C", "C", "C", "C", "C", "C", "C", "C", "C", "C", "C", "C", "C", "C", "C", "C", "C", "C", "C", "C", "C", "C", "C", "C", "C", "C", "C", "C", "C", "C", "C", "C", "C", "C", "C", "C", "C", "C", "C", "C", "C", "C", "C", "C", "C", "C", "C", "C", "C", "C", "F", "F", "F", "F", "F", "F", "F", "F", "As", "As", "As", "Ni", "Ni", "Ni", "Ni", "Ni", "Ni", "As", "As", "As", "As", "As", "As", "Ni", "Ni", "Ni", "Ni", "Ni", "Ni", "As", "As", "As", "As", "As", "As", "Ni", "Ni", "Ni", "Ni", "Ni", "Ni"], "cartesian_positions_angstrom": [[2.4, 7.214, -15.572], [2.235, 0.507, -15.535], [2.433, 3.845, -15.531], [4.631, 8.85, -14.498], [5.143, 5.569, -14.49], [4.85, 2.184, -14.425], [1.106, 0.274, -13.52], [3.604, 4.112, -13.538], [3.577, 6.946, -13.557], [3.535, 0.55, -13.548], [1.158, 7.472, -13.575], [1.178, 3.773, -13.524], [2.406, 2.186, -12.4], [2.58, 8.852, -12.345], [2.126, 5.582, -12.348], [3.787, 7.54, -9.214], [3.78, 5.053, -9.205], [1.258, 7.52, -9.202], [3.774, 0.006, -9.214], [1.265, 0.014, -9.215], [3.781, 2.504, -9.208], [1.262, 2.497, -9.193], [1.261, 5.053, -9.194], [1.26, 9.622, -7.941], [1.262, 7.997, -7.932], [3.778, 9.62, -7.937], [3.778, 7.996, -7.939], [3.778, 4.591, -7.935], [1.259, 4.583, -7.923], [1.261, 2.96, -7.924], [3.779, 2.965, -7.939], [2.518, 9.99, -7.133], [-0.001, 7.636, -7.131], [2.523, 7.632, -7.131], [5.034, 4.955, -7.129], [2.521, 4.949, -7.127], [5.038, 9.992, -7.134], [5.034, 2.601, -7.128], [2.524, 2.596, -7.13], [-0.004, 6.294, -6.314], [5.037, 1.261, -6.314], [2.521, 1.259, -6.312], [2.516, 6.291, -6.316], [2.521, 8.812, -6.15], [5.035, 8.814, -6.149], [5.036, 3.779, -6.146], [2.519, 3.772, -6.146], [1.26, 1.259, -5.387], [1.257, 6.296, -5.388], [3.775, 6.296, -5.389], [3.78, 1.259, -5.386], [1.26, 8.814, -5.299], [3.777, 8.811, -5.293], [3.778, 3.778, -5.293], [1.258, 3.777, -5.294], [1.259, 7.548, -4.451], [3.777, 7.544, -4.449], [1.259, 2.509, -4.449], [3.778, 0.009, -4.449], [3.776, 5.046, -4.45], [3.776, 2.508, -4.449], [1.259, 0.009, -4.45], [1.258, 5.046, -4.45], [2.518, 7.553, -3.561], [2.518, 0.0, -3.561], [2.518, 2.518, -3.561], [2.518, 5.036, -3.561], [0.0, 7.553, -3.561], [0.0, 0.0, -3.561], [0.0, 2.518, -3.561], [5.036, 5.036, -3.561], [2.518, 8.812, -2.67], [2.518, 1.259, -2.67], [2.518, 3.777, -2.67], [2.518, 6.294, -2.67], [0.0, 8.812, -2.67], [0.0, 1.259, -2.67], [5.036, 3.777, -2.67], [5.036, 6.294, -2.67], [3.777, 6.294, -1.78], [3.777, 8.812, -1.78], [3.777, 1.259, -1.78], [3.777, 3.777, -1.78], [1.259, 6.294, -1.78], [1.259, 8.812, -1.78], [1.259, 1.259, -1.78], [1.259, 3.777, -1.78], [3.777, 7.553, -0.89], [3.777, 10.071, -0.89], [3.777, 2.518, -0.89], [3.777, 5.036, -0.89], [1.259, 7.553, -0.89], [1.259, 10.071, -0.89], [1.259, 2.518, -0.89], [1.259, 5.036, -0.89], [0.0, 5.036, 0.0], [0.0, 7.553, 0.0], [0.0, 0.0, 0.0], [0.0, 2.518, 0.0], [2.518, 5.036, 0.0], [2.518, 7.553, 0.0], [2.518, 0.0, 0.0], [2.518, 2.518, 0.0], [0.0, 6.294, 0.89], [0.0, 8.812, 0.89], [0.0, 1.259, 0.89], [5.036, 3.777, 0.89], [2.518, 6.294, 0.89], [2.518, 8.812, 0.89], [2.518, 1.259, 0.89], [2.518, 3.777, 0.89], [1.259, 3.777, 1.78], [1.259, 6.294, 1.78], [1.259, 8.812, 1.78], [1.259, 1.259, 1.78], [3.777, 3.777, 1.78], [3.777, 6.294, 1.78], [3.777, 8.812, 1.78], [3.777, 1.259, 1.78], [1.259, 5.036, 2.67], [1.259, 7.553, 2.67], [1.259, 0.0, 2.67], [1.259, 2.518, 2.67], [3.777, 5.036, 2.67], [3.777, 7.553, 2.67], [3.777, 0.0, 2.67], [3.777, 2.518, 2.67], [2.518, 2.518, 3.561], [2.518, 5.036, 3.561], [2.518, 7.553, 3.561], [2.518, 0.0, 3.561], [5.036, 2.518, 3.561], [5.036, 5.036, 3.561], [5.036, 7.553, 3.561], [0.0, 0.0, 3.561], [2.528, 3.777, 4.45], [5.026, 8.812, 4.45], [5.026, 1.259, 4.45], [5.024, 3.777, 4.449], [2.524, 1.259, 4.449], [5.027, 6.294, 4.45], [2.524, 6.294, 4.448], [2.523, 8.811, 4.448], [1.258, 8.816, 5.296], [1.259, 3.776, 5.29], [1.258, 1.261, 5.294], [1.258, 6.293, 5.293], [3.775, 1.263, 5.386], [3.773, 8.814, 5.383], [3.776, 3.776, 5.389], [3.774, 6.292, 5.386], [1.256, 0.003, 6.15], [1.258, 7.553, 6.147], [1.259, 2.521, 6.148], [1.26, 5.034, 6.148], [3.775, 7.556, 6.31], [3.775, 5.033, 6.316], [3.779, 2.518, 6.319], [3.773, 0.002, 6.312], [0.077, -0.002, 7.128], [2.436, 2.52, 7.131], [2.436, 7.555, 7.128], [0.082, 5.038, 7.131], [0.085, 2.52, 7.132], [2.435, 5.039, 7.131], [0.079, 7.561, 7.128], [2.433, 10.071, 7.131], [0.447, 1.256, 7.932], [0.447, 8.815, 7.936], [2.07, 1.26, 7.934], [0.448, 3.78, 7.938], [2.07, 3.778, 7.932], [0.453, 6.301, 7.927], [2.067, 8.811, 7.931], [2.074, 6.297, 7.936], [2.541, 1.257, 9.2], [-0.029, 1.244, 9.201], [5.017, 8.82, 9.205], [2.542, 6.299, 9.207], [5.023, 6.309, 9.197], [5.016, 3.784, 9.208], [2.537, 3.783, 9.203], [2.533, 8.805, 9.199], [3.673, 2.256, 12.381], [4.126, 5.516, 12.38], [3.876, 8.919, 12.43], [0.045, 7.317, 13.557], [2.725, 0.469, 13.579], [2.687, 4.152, 13.607], [0.07, 3.623, 13.61], [2.652, 6.997, 13.568], [0.117, 0.766, 13.561], [1.392, 8.918, 14.456], [1.118, 5.53, 14.525], [1.636, 2.247, 14.533], [3.82, 7.253, 15.562], [4.021, 0.516, 15.57], [3.88, 3.883, 15.61], [0.149, 2.258, 16.646], [0.116, 5.616, 16.71], [0.132, 8.818, 16.659], [2.66, 2.118, 16.717], [2.625, 5.549, 16.63], [2.638, 9.017, 16.649], [1.298, 0.513, 17.796], [1.404, 3.889, 17.803], [1.467, 7.25, 17.816], [3.884, 2.2, 18.762], [4.002, 5.572, 18.768], [3.847, 8.908, 18.746], [0.11, 3.82, 19.93], [0.13, 7.334, 19.907], [0.144, 0.489, 19.855], [2.636, 3.977, 19.844], [2.661, 7.143, 19.912], [2.67, 0.528, 19.918]]}, "structure_relaxed_in_r2scan": {"lattice_angstrom": [[5.035, 0.0, 0.0], [0.0, 10.071, 0.0], [-1.018, -5.031, 36.794]], "species": ["As", "As", "As", "As", "As", "As", "Ni", "Ni", "Ni", "Ni", "Ni", "Ni", "As", "As", "As", "F", "F", "F", "F", "F", "F", "F", "F", "C", "C", "C", "C", "C", "C", "C", "C", "C", "C", "C", "C", "C", "C", "C", "C", "C", "C", "C", "C", "C", "C", "C", "C", "C", "C", "C", "C", "C", "C", "C", "C", "C", "C", "C", "C", "C", "C", "C", "C", "C", "C", "C", "C", "C", "C", "C", "C", "C", "C", "C", "C", "C", "C", "C", "C", "C", "C", "C", "C", "C", "C", "C", "C", "C", "C", "C", "C", "C", "C", "C", "C", "C", "C", "C", "C", "C", "C", "C", "C", "C", "C", "C", "C", "C", "C", "C", "C", "C", "C", "C", "C", "C", "C", "C", "C", "C", "C", "C", "C", "C", "C", "C", "C", "C", "C", "C", "C", "C", "C", "C", "C", "C", "C", "C", "C", "C", "C", "C", "C", "C", "C", "C", "C", "C", "C", "C", "C", "C", "C", "C", "C", "C", "C", "C", "C", "C", "C", "C", "C", "C", "C", "C", "C", "C", "C", "C", "C", "C", "C", "C", "C", "F", "F", "F", "F", "F", "F", "F", "F", "As", "As", "As", "Ni", "Ni", "Ni", "Ni", "Ni", "Ni", "As", "As", "As", "As", "As", "As", "Ni", "Ni", "Ni", "Ni", "Ni", "Ni", "As", "As", "As", "As", "As", "As", "Ni", "Ni", "Ni", "Ni", "Ni", "Ni"], "cartesian_positions_angstrom": [[2.43, 7.228, -15.744], [2.2, 0.518, -15.72], [2.527, 3.854, -15.718], [4.66, 8.862, -14.639], [5.165, 5.583, -14.656], [4.851, 2.195, -14.603], [1.139, 0.279, -13.672], [3.62, 4.146, -13.667], [3.594, 6.93, -13.704], [3.567, 0.574, -13.708], [1.184, 7.493, -13.724], [1.196, 3.76, -13.751], [2.433, 2.211, -12.58], [2.669, 8.848, -12.538], [2.075, 5.587, -12.548], [3.778, 7.557, -9.204], [3.776, 5.032, -9.2], [1.258, 7.559, -9.203], [3.777, 0.02, -9.212], [1.26, 0.017, -9.216], [3.777, 2.502, -9.212], [1.258, 2.502, -9.213], [1.258, 5.03, -9.195], [1.259, 9.63, -7.948], [1.26, 8.007, -7.934], [3.777, 9.631, -7.948], [3.776, 8.008, -7.936], [3.776, 4.581, -7.933], [1.258, 4.58, -7.929], [1.259, 2.958, -7.945], [3.777, 2.958, -7.946], [2.518, 9.995, -7.139], [-0.001, 7.632, -7.131], [2.518, 7.632, -7.129], [5.035, 4.955, -7.126], [2.517, 4.955, -7.127], [5.035, 9.995, -7.138], [5.035, 2.593, -7.135], [2.518, 2.594, -7.135], [-0.001, 6.295, -6.317], [5.036, 1.259, -6.319], [2.518, 1.258, -6.32], [2.517, 6.294, -6.316], [2.518, 8.817, -6.151], [5.036, 8.816, -6.151], [5.035, 3.77, -6.145], [2.518, 3.771, -6.146], [1.259, 1.258, -5.392], [1.258, 6.295, -5.39], [3.777, 6.296, -5.39], [3.776, 1.258, -5.393], [1.259, 8.813, -5.298], [3.777, 8.813, -5.298], [3.776, 3.775, -5.292], [1.259, 3.775, -5.293], [1.259, 7.547, -4.45], [3.776, 7.547, -4.45], [1.259, 2.506, -4.45], [3.777, 0.008, -4.451], [3.776, 5.045, -4.45], [3.777, 2.506, -4.45], [1.259, 0.008, -4.451], [1.259, 5.044, -4.45], [2.518, 7.553, -3.561], [2.518, 0.0, -3.561], [2.518, 2.518, -3.561], [2.518, 5.036, -3.561], [0.0, 7.553, -3.561], [0.0, 0.0, -3.561], [0.0, 2.518, -3.561], [5.036, 5.036, -3.561], [2.518, 8.812, -2.67], [2.518, 1.259, -2.67], [2.518, 3.777, -2.67], [2.518, 6.294, -2.67], [0.0, 8.812, -2.67], [0.0, 1.259, -2.67], [5.036, 3.777, -2.67], [5.036, 6.294, -2.67], [3.777, 6.294, -1.78], [3.777, 8.812, -1.78], [3.777, 1.259, -1.78], [3.777, 3.777, -1.78], [1.259, 6.294, -1.78], [1.259, 8.812, -1.78], [1.259, 1.259, -1.78], [1.259, 3.777, -1.78], [3.777, 7.553, -0.89], [3.777, 10.071, -0.89], [3.777, 2.518, -0.89], [3.777, 5.036, -0.89], [1.259, 7.553, -0.89], [1.259, 10.071, -0.89], [1.259, 2.518, -0.89], [1.259, 5.036, -0.89], [0.0, 5.036, 0.0], [0.0, 7.553, 0.0], [0.0, 0.0, 0.0], [0.0, 2.518, 0.0], [2.518, 5.036, 0.0], [2.518, 7.553, 0.0], [2.518, 0.0, 0.0], [2.518, 2.518, 0.0], [0.0, 6.294, 0.89], [0.0, 8.812, 0.89], [0.0, 1.259, 0.89], [5.036, 3.777, 0.89], [2.518, 6.294, 0.89], [2.518, 8.812, 0.89], [2.518, 1.259, 0.89], [2.518, 3.777, 0.89], [1.259, 3.777, 1.78], [1.259, 6.294, 1.78], [1.259, 8.812, 1.78], [1.259, 1.259, 1.78], [3.777, 3.777, 1.78], [3.777, 6.294, 1.78], [3.777, 8.812, 1.78], [3.777, 1.259, 1.78], [1.259, 5.036, 2.67], [1.259, 7.553, 2.67], [1.259, 0.0, 2.67], [1.259, 2.518, 2.67], [3.777, 5.036, 2.67], [3.777, 7.553, 2.67], [3.777, 0.0, 2.67], [3.777, 2.518, 2.67], [2.518, 2.518, 3.561], [2.518, 5.036, 3.561], [2.518, 7.553, 3.561], [2.518, 0.0, 3.561], [5.036, 2.518, 3.561], [5.036, 5.036, 3.561], [5.036, 7.553, 3.561], [0.0, 0.0, 3.561], [2.527, 3.777, 4.45], [5.028, 8.812, 4.45], [5.028, 1.259, 4.45], [5.027, 3.776, 4.45], [2.526, 1.259, 4.45], [5.028, 6.294, 4.45], [2.526, 6.294, 4.45], [2.525, 8.812, 4.45], [1.259, 8.813, 5.296], [1.259, 3.776, 5.295], [1.259, 1.258, 5.296], [1.259, 6.296, 5.296], [3.777, 1.258, 5.39], [3.776, 8.812, 5.39], [3.777, 3.776, 5.391], [3.777, 6.295, 5.39], [1.259, -0.0, 6.15], [1.259, 7.554, 6.148], [1.26, 2.517, 6.147], [1.26, 5.036, 6.146], [3.778, 7.553, 6.317], [3.777, 5.036, 6.317], [3.777, 2.517, 6.317], [3.777, -0.0, 6.317], [0.077, 0.0, 7.133], [2.44, 2.521, 7.132], [2.441, 7.55, 7.131], [0.08, 5.036, 7.13], [0.079, 2.516, 7.131], [2.44, 5.034, 7.131], [0.078, 7.553, 7.132], [2.441, 10.071, 7.132], [0.447, 1.259, 7.941], [0.447, 8.813, 7.94], [2.069, 1.261, 7.936], [0.45, 3.776, 7.936], [2.073, 3.778, 7.945], [0.449, 6.294, 7.938], [2.07, 8.81, 7.935], [2.071, 6.293, 7.941], [2.52, 1.259, 9.204], [-0.006, 1.256, 9.208], [5.028, 8.813, 9.207], [2.522, 6.293, 9.208], [5.032, 6.297, 9.205], [5.037, 3.776, 9.205], [2.523, 3.78, 9.214], [2.521, 8.81, 9.203], [3.6, 2.252, 12.488], [4.205, 5.521, 12.49], [3.86, 8.912, 12.534], [0.046, 7.342, 13.694], [2.72, 0.458, 13.699], [2.689, 4.177, 13.648], [0.061, 3.612, 13.658], [2.659, 6.971, 13.606], [0.108, 0.778, 13.609], [1.406, 8.916, 14.551], [1.121, 5.525, 14.595], [1.622, 2.255, 14.59], [3.739, 7.256, 15.66], [4.094, 0.52, 15.668], [3.862, 3.885, 15.687], [0.115, 2.306, 16.805], [0.128, 5.628, 16.767], [0.112, 8.765, 16.758], [2.635, 2.054, 16.755], [2.648, 5.538, 16.788], [2.624, 9.087, 16.732], [1.217, 0.513, 17.871], [1.461, 3.876, 17.882], [1.48, 7.253, 17.893], [3.788, 2.206, 18.857], [4.058, 5.566, 18.866], [3.798, 8.899, 18.844], [0.118, 3.768, 19.928], [0.124, 7.376, 19.971], [0.103, 0.473, 19.961], [2.633, 4.033, 19.984], [2.646, 7.067, 20.006], [2.62, 0.53, 19.958]]}}], "run_times": ["structure search with the learned potential PET-MAD, 2 runs (176 to 216 atoms): 947 to 1,134 s each on 16 vCPUs (Intel Xeon).", "r²SCAN relaxation in our DFT code, 2 runs (176 to 216 atoms): 430 to 1,870 s each on 16 vCPUs (Intel Xeon).", "r²SCAN single point in our DFT code, 2 runs (176 to 216 atoms): 858 to 1,698 s each on 16 vCPUs (Intel Xeon)."]}